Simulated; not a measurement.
{"formula": "Ba2ScInTe5", "space_group": "Cmc2_1", "property": "band gap under pressure", "method": {"name": "r²SCAN+rVV10, from cells of slightly less and more volume with the shape and atoms relaxed, at 0 K", "program": "dft", "known_error": "In our tests of r²SCAN on nine mostly stiff crystals without moments, the gap's dE/d ln V was on average 1.0 eV from the measured one and its dE/dP 7 meV per GPa, though a soft crystal's error per GPa can be many times that."}, "notes": ["The slopes leave out spin–orbit coupling, which can change them.", "The remaining notes are on the crystal's structure and ground state.", "Without spin–orbit coupling, a narrow gap in r²SCAN+rVV10 of a compound of Sb, Te, Hg or Tl can be too wide as well as too narrow.", "With spin–orbit coupling a gap in r²SCAN+rVV10 is usually too narrow, so it needn't be nearer the real one than the gap without."], "caution": "Some of these results are doubtful; see the notes after them.", "values": {"gap_slope_with_pressure_meV_per_GPa": -35.0, "gap_slope_with_log_volume_eV": 1.15, "least_direct_gap_slope_with_log_volume_eV": 0.97, "hydrostatic_bulk_modulus_GPa": 33.0}, "structure": {"cell": {"a": 4.477, "b": 20.053, "c": 14.099}, "sites": [["Ba", "4a", 0, 0.1203, 0], ["Ba", "4a", 0, 0.1328, 0.3715], ["Sc", "4a", 0, 0.2104, 0.6654], ["In", "4a", 0, 0.443, 0.2494], ["Te", "4a", 0, 0.0533, 0.6306], ["Te", "4a", 0, 0.2915, 0.031], ["Te", "4a", 0, 0.3071, 0.3124], ["Te", "4a", 0, 0.3516, 0.6831], ["Te", "4a", 0, 0.4955, 0.9216]], "relaxed_in": "r²SCAN+rVV10", "starting_structure": "a calculated one from the Alexandria database"}, "ground_state": {"method": "r²SCAN+rVV10", "program": "dft", "energy_above_hull_meV_per_atom": 5, "band_gap_eV": 1.16, "band_gap_with_spin_orbit_eV": 0.92, "magnetic_order": "none"}, "notes_on_the_results": {"notes": ["With 2% less and more volume (steps of 0.02 in ln V), and the shape and atoms relaxed, the pressure changes by +0.69 and −0.63 GPa, which is a bulk modulus of 33.0 GPa. Each 1% of volume changes a by 0.22%, b by 0.46% and c by 0.31%.", "The r²SCAN+rVV10 gap changes by −27 meV when squeezed and by +19 meV when stretched, so dE/d ln V is 1.15 eV and dE/dP is −35.0 meV per GPa.", "The least direct gap changes by −20 meV when squeezed and by +19 meV when stretched, so its dE/d ln V is 0.97 eV and its dE/dP is −29.5 meV per GPa.", "A slope of under 1 eV in the volume is within the method's error, so even its sign is unsure."]}, "run_times": {"this_property": ["r²SCAN+rVV10 relaxation in a fixed cell, 6 runs (18 atoms, 81 k-points): from 23 s (3 steps) to 70 s (6 steps) on 16 vCPUs (AMD EPYC), summing to 4.0 min.", "r²SCAN+rVV10 single point with band energies, 3 runs (18 atoms, 20 k-points, bands at 21 k-points): 11 to 27 s each on 16 vCPUs, summing to 57 s.", "Together these used 78 vCPU-minutes."]}}